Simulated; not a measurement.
{"formula": "Cd4Te3S", "space_group": "Pmn2_1", "property": "surface energy and band edges", "of": {"face": "(1 0 0)", "terminations": ["Cd2TeS, with Cd at 2.10 Å beneath it as cut", "Cd, with 2 Te at 0.14 Å beneath it as cut"]}, "method": {"name": "r²SCAN+rVV10 on a slab, with HSE06 for the band edges that are marked so", "program": "dft", "known_error": "In our tests on ten faces, ionisation energies were on average 0.4 eV off in HSE06 and 0.8 in r²SCAN, and up to 1.1 and 1.7 too low (MgO), and seven faces' affinities 0.3 and 0.4 eV off on average, and up to 0.9 and 1.2; the surface energy is untested."}, "notes": ["The cut breaks 5.3 Cd–Te (2.81 to 2.84 Å) and 1.8 Cd–S (2.55 Å) bonds per nm², for the two new faces together.", "The slab's two sides differ, so its energy and stress are their means, and any pair of numbers is in the order of the terminations.", "The slab is bare and stoichiometric. A learned potential (PET-OMat) chose its cut and starting positions, from which r²SCAN+rVV10 relaxed it, with its middle held. A reconstruction may have been missed.", "The remaining notes are on the crystal's structure and ground state.", "The gap in r²SCAN+rVV10 is typically 20 to 30% too narrow, by our tests.", "With spin–orbit coupling a gap in r²SCAN+rVV10 is usually too narrow, so it needn't be nearer the real one than the gap without."], "caution": "The crystal's structure or ground state is in some doubt; see the notes after the results.", "values": {"mean_surface_energy_J_per_m2": 0.37, "ionisation_energy_eV": [5.57, 5.6], "electron_affinity_eV": [4.36, 4.38], "ionisation_energy_hse06_eV": [5.81, 5.85], "electron_affinity_hse06_eV": [4.17, 4.21], "mean_tensile_surface_stress_averaged_over_directions_N_per_m": 0.3, "outer_atoms_move_out_from_slab_middle_A": [{"Cd": -0.51, "Te": 0.23, "S": 0.01}, {"Cd": -0.71}]}, "structure": {"cell": {"a": 8.967, "b": 7.758, "c": 7.35}, "sites": [["Cd", "2a", 0, 0.1373, 0], ["Cd", "2a", 0, 0.8262, 0.4629], ["Cd", "4b", 0.2339, 0.6756, 0.0019], ["Te", "2a", 0, 0.1593, 0.6167], ["Te", "4b", 0.248, 0.3298, 0.1184], ["S", "2a", 0, 0.8284, 0.1166]], "relaxed_in": "r²SCAN+rVV10", "starting_structure": "a calculated one from the Alexandria database", "slab": {"atoms": 48, "thickness_A": 26.9, "surface_cell": {"a": 7.35, "b": 7.76, "gamma": 90.0}}}, "ground_state": {"method": "r²SCAN+rVV10", "program": "dft", "energy_above_hull_meV_per_atom": 14, "magnetic_order": "none"}, "notes_on_the_results": {"notes": ["The values leave out spin–orbit coupling, which takes the crystal's gap from 1.22 to 1.03 eV, and can move both band edges.", "The remaining notes are on the crystal's structure and ground state.", "The ground state's band edges weren't searched for again with spin–orbit coupling, so its gap with that may be too wide."]}, "run_times": {"this_property": ["The learned potential PET-OMat, first guess at the structure, which DFT may not use (16 atoms): 7 s on 4 vCPUs (AMD EPYC).", "The learned potential PET-OMat, screening and relaxations of candidate slabs, 3 runs (at most 128 atoms): from 44 s (1 face) to 6.5 min (13 faces) on 16 vCPUs (AMD EPYC), summing to 8.1 min.", "r²SCAN+rVV10 relaxation in a fixed cell, 10 runs (cell with vacuum): from 51 s (32 atoms, 6 k-points, 6 steps) to 93 s (32 atoms, 6 k-points, 4 steps) on 16 vCPUs (Intel Xeon), summing to 12 min.", "r²SCAN+rVV10 single point, 14 runs (cell with vacuum): from 18 s (32 atoms, 4 k-points) to 75 s (48 atoms, 9 k-points) on 16 vCPUs (Intel Xeon), summing to 9.2 min.", "r²SCAN+rVV10 single point, 5 runs: from 24 s (16 atoms, 3×3×3 k-mesh) to 56 s (32 atoms, 4 k-points, cell with vacuum) on 4 vCPUs (Intel Xeon), summing to 3.5 min.", "r²SCAN+rVV10 single point with band energies, 5 runs (48 atoms, cell with vacuum): from 81 s (6 k-points, bands at 14 k-points) to 3.2 min (9 k-points, bands at 16 k-points) on 16 vCPUs (Intel Xeon), summing to 12 min.", "r²SCAN+rVV10 single point with band energies, 2 runs (16 atoms, bands at 1 k-point): 22 s (3×3×3 k-mesh) and 28 s (36 k-points) on 4 vCPUs (Intel Xeon).", "HSE06 single point (16 atoms, 36 k-points): 48 s on 32 vCPUs (Intel Xeon).", "HSE06 single point, 5 runs (32 atoms, 4 k-points, cell with vacuum): 97 s to 2.3 min each on 16 vCPUs (Intel Xeon), summing to 10 min.", "Together these used 14 vCPU-hours.", "These runs were for 5 cuts of its faces together."]}}